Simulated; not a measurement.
{"formula": "ZrSiO4", "space_group": "I4_1/amd", "property": "a dopant's or impurity's charge states, levels and formation energy", "of": {"defect": "H on O's site"}, "series": ["Guests on O's site in ZrSiO4 (I4_1/amd)", "H on O's site in different crystals"], "results": {"r²SCAN": {"method": {"name": "r²SCAN supercell at one k-point, searched from several starting structures in PBEsol, corrected for its size, and set against HSE06's band edges, with the energies of the states that are stable or nearly so from a larger supercell of 252 atoms", "program": "VASP 6.6.1 for the supercells and the alignment of the band edges, and our DFT code for the host's permittivities, gap in HSE06 and competing phases, with our own scripts for the search, the relaxations and the size correction", "known_error": "As it's run here, 16 levels of single donors were 0.12 eV from measured ones on average, or 39% of their mean depth. It gave no value for 4 more, which may be the harder ones. The tests of the method as it's run here weren't blind: the calculation, and our rules for which values count, were refined after results on those cases had been seen, though nothing was fitted to them. With earlier builds and no larger supercell, a blind test missed our pass mark on 20 donors, whose depths were 0.15 eV from measured ones on average (75% of the mean depth). Formation energies were checked only for 8 interstitial 3d metals in Si, and were 0.43 eV (16%) from measured ones on average, and mostly too low.", "formation_energies": "They are VASP's, all lowered by 0.10 eV, which is our DFT code's difference from it on single points at a charge of +1, each with its own elements. That is because VASP's PAW files here are lighter."}, "values": {"host_band_gap_in_HSE06_eV": 6.45, "stable_charges": [1, -1], "further_charges_may_be_stable": true, "transition_levels": [{"charges": "+1/-1", "above_valence_band_eV": 5.36, "below_conduction_band_eV": 1.09}], "formation_energy_with_fermi_level_at_valence_band_top_eV": {"+1": -2.58, "0": 2.87, "-1": 8.14}, "formation_energy_with_fermi_level_in_mid_gap_eV": 0.64, "growth_for_these_energies": {"favours_the_defect": "most", "chemical_potentials_from_elements_at_0_K_eV": {"H": -0.71, "O": -4.64}, "in_equilibrium_with": ["H₂ gas at 1000 K and 1 bar", "solid ZrSi from the Materials Project"]}, "capture_of_a_carrier": {"charge_before": -1, "captures": "hole", "zero_phonon_line_eV": 5.27, "relaxation_energy_eV": 1.97, "mean_phonon_energy_meV": 63, "huang_rhys_factor": 31.0, "classical_barrier_to_nonradiative_capture_eV": 1.38, "emission_peak_if_radiative_eV": 3.3, "emission_width_at_300_K_eV": 0.91}}, "bader_charges": {"method": "Bader's partition of r²SCAN's density in our DFT code, on VASP's structures and spins, in units of e. They are usually much smaller than formal charges.", "by_the_cell's_charge": {"+1": {"guest": -0.73, "atom_that_it_replaces": -1.52, "nearest_neighbours": [{"element": "Zr", "count": 1, "mean_charge": 2.73, "in_the_perfect_crystal": 2.77}, {"element": "Si", "count": 1, "mean_charge": 3.23, "in_the_perfect_crystal": 3.32}]}, "−1": {"guest": -0.51, "atom_that_it_replaces": -1.52, "nearest_neighbours": [{"element": "Zr", "count": 2, "mean_charge": 2.58, "in_the_perfect_crystal": 2.77}, {"element": "Si", "count": 1, "mean_charge": 2.06, "in_the_perfect_crystal": 3.32}, {"element": "O", "count": 2, "mean_charge": -1.52, "in_the_perfect_crystal": -1.52}]}, "−2": {"guest": -0.55, "atom_that_it_replaces": -1.52, "nearest_neighbours": [{"element": "Zr", "count": 2, "mean_charge": 2.34, "in_the_perfect_crystal": 2.77}, {"element": "Si", "count": 1, "mean_charge": 1.98, "in_the_perfect_crystal": 3.32}, {"element": "O", "count": 1, "mean_charge": -1.52, "in_the_perfect_crystal": -1.52}]}, "−3": {"guest": -0.6, "atom_that_it_replaces": -1.52, "nearest_neighbours": [{"element": "Zr", "count": 2, "mean_charge": 2.13, "in_the_perfect_crystal": 2.77}, {"element": "Si", "count": 1, "mean_charge": 1.84, "in_the_perfect_crystal": 3.32}, {"element": "O", "count": 1, "mean_charge": -1.53, "in_the_perfect_crystal": -1.52}]}}}, "second_code": {"method": "Our DFT code repeated the stable states in r²SCAN as single points on VASP's structures and spins, with its own PAW files and its own energies of the elements. It then searched each for a lower electronic state, with the spin free and the atoms held. The structures, the band edges, any change in a larger supercell and any hydrogen-like estimate are taken from the first calculation, so those aren't checked.", "levels_above_valence_band": {"(+1/−1)": {"VASP_eV": 5.36, "dft_eV": 5.38, "difference_as_percent_of_the_gap": 0.3}}, "formation_energy_from_the_elements_in_mid_gap": {"VASP_eV": 4.68, "dft_eV": 4.58, "difference_as_percent": -2.2}, "search_by_charge": {"+1": "It found no state more than 0.05 eV lower.", "−1": "It found no state more than 0.05 eV lower.", "−2": "It found no state more than 0.05 eV lower.", "−3": "It found no state more than 0.05 eV lower."}}, "g0w0": {"method": "Our DFT code ran G₀W₀ from r²SCAN, without spin–orbit coupling, on the host's own cell, with a k-mesh of 3×3×3, and on the defect's closed shells, with the supercell's 96 sites and one k-point. A closed shell's quasiparticle gives the level with the atoms held, and our own code corrects that for the cell's size, taking its charge as a point. VASP's energy of the relaxation that follows is added where an electron leaves, and subtracted where one arrives. A level that takes several electrons at once is the mean of its steps. These levels weren't converged in the cell's size or checked against measurements, and a d or f level can depend strongly on the functional from which G₀W₀ starts.", "host's_gap_eV": 7.19, "levels": {"(+1/−1)": {"r²SCAN's_level_as_percent_of_HSE06's_gap": 83, "G₀W₀'s_level_above_its_valence_band_eV": 5.8, "as_percent_of_its_gap": 81, "steps": [{"from_charge": 1, "to_charge": 0, "G₀W₀'s_level_with_the_atoms_held_eV": 6.64, "r²SCAN's_relaxation_energy_eV": 0.58, "change_in_a_larger_supercell_eV": -0.01}, {"from_charge": -1, "to_charge": 0, "G₀W₀'s_level_with_the_atoms_held_eV": 3.58, "r²SCAN's_relaxation_energy_eV": 1.97, "change_in_a_larger_supercell_eV": 0.01}]}}}}, "HSE06": {"method": {"name": "HSE06 supercell at one k-point, with the atoms relaxed from where r²SCAN left them after a search in PBEsol, and corrected for its size, with r²SCAN's changes of energy in a larger supercell of 252 atoms", "program": "Our DFT code, after the semilocal runs in VASP 6.6.1, with our own scripts for the search, the relaxations and the size correction", "known_error": "As it's run here, 19 levels of single donors were 0.10 eV from measured ones on average, or 32% of their mean depth. It gave no value for 1 more, which may be the harder ones. The tests of the method as it's run here weren't blind: the calculation, and our rules for which values count, were refined after results on those cases had been seen, though nothing was fitted to them. With an earlier build of VASP, no larger supercell and the atoms held, a blind test missed our pass mark on 20 donors, whose depths were 0.13 eV from measured ones on average (59% of the mean depth)."}, "values": {"host_band_gap_eV": 6.46, "stable_charges": [1, -1], "further_charges_may_be_stable": true, "transition_levels": [{"charges": "+1/-1", "above_valence_band_eV": 5.42, "below_conduction_band_eV": 1.04}]}}, "DD-RSH-CAM": {"method": {"name": "DD-RSH-CAM supercell at one k-point, with the atoms relaxed from where r²SCAN left them after a search in PBEsol, and corrected for its size, with r²SCAN's changes of energy in a larger supercell of 252 atoms", "program": "Our DFT code, after the semilocal runs in VASP 6.6.1, with our own scripts for the search, the relaxations and the size correction", "known_error": "As it's run here, 20 levels of single donors were 0.15 eV from measured ones on average, or 50% of their mean depth, and mostly too deep. The tests of the method as it's run here weren't blind: the calculation, and our rules for which values count, were refined after results on those cases had been seen, though nothing was fitted to them. With an earlier build of VASP, no larger supercell and the atoms held, a blind test missed our pass mark on 17 donors, whose depths were 0.19 eV from measured ones on average (79% of the mean depth)."}, "values": {"host_band_gap_eV": 8.0, "stable_charges": null, "transition_levels": [{"charges": "+1/0", "above_valence_band_eV": 6.46, "below_conduction_band_eV": 1.54}], "capture_of_a_carrier": {"charge_before": 0, "captures": "hole", "zero_phonon_line_eV": 6.46, "relaxation_energy_eV": 0.96, "mean_phonon_energy_meV": 98, "huang_rhys_factor": 9.8, "classical_barrier_to_nonradiative_capture_eV": 7.86, "emission_peak_if_radiative_eV": 5.5, "emission_width_at_300_K_eV": 0.74}}}}, "formation_energy_from_the_elements_in_mid_gap": {"about": "The guest comes from its element at 0 K, and any atom that it replaces returns to its own, so no compound limits their chemical potentials. The Fermi level is in the middle of HSE06's gap, and each method has its own lowest charge there. The elements have r²SCAN's structures and magnetic orders in each method, but for weak moments and moves worth under 0.05 eV, and any change that r²SCAN found in a larger supercell is added in each. Unless it's noted otherwise, the r²SCAN and rev-vdW-DF2 values are VASP's, shifted by our DFT code's difference from it on single points in r²SCAN. The HSE06 value comes from the same code and supercells as its levels, with no dispersion forces. The rev-vdW-DF2 value comes from single points in VASP on r²SCAN's structures and spins, at each charge within 0.5 eV of the lowest in r²SCAN. HSE06's and rev-vdW-DF2's formation energies haven't been checked against measurements.", "r²SCAN": {"program": "VASP, shifted towards our DFT code", "charge": 1, "energy_eV": 4.58}, "HSE06": {"program": "our DFT code", "charge": 1, "energy_eV": 4.38, "by_charge_with_fermi_level_at_valence_band_top_eV": {"+1": 1.15, "−1": 11.99}}, "rev-vdW-DF2": {"program": "VASP, shifted towards our DFT code", "charge": 1, "energy_eV": 4.54}, "agreement": {"on_the_sign": "they agree", "spread_eV": 0.2, "spread_as_percent_of_the_mean_size": 4}}, "explaining_quantities": {"about": "These are for the first supercell, and the charges that came out stable, except those whose energy is only an estimate. Each functional relaxes from the last one's structure, and stops once it's predicted to gain under 8 meV more (16 in r²SCAN, after its first step), so distances may be a few hundredths of an Å off its own minimum, or still the last one's. One k-point can split bonds that should be equal, by as much as 6% for a soft centre in a narrow gap, and so a splitting of that size doesn't show a real distortion. A guest's move off its site may be false too. Orbitals are Kohn–Sham ones at the supercell's one k-point, which misses the band edges, and count from that functional's own valence-band top with no correction for the cell's charge, so they aren't transition levels. The nearest atoms needn't all be bonded.", "host_band_edges_on_r²SCAN's_structure_with_the_mean_potentials_aligned": {"r²SCAN": {"valence_band_top_eV": 0.0, "conduction_band_bottom_eV": 5.23}, "HSE06": {"valence_band_top_eV": -0.82, "conduction_band_bottom_eV": 5.63}}, "host_static_permittivity_in_r²SCAN_principal_values": [11.9, 12.6, 12.6], "r²SCAN": {"moments_and_shares": "within VASP's atomic spheres", "nearest_atoms_of_the_replaced_atom_Å": {"Si": [1.62]}, "by_charge": {"+1": {"no_atom_moved_in_this_functional": true, "nearest_atoms_Å": {"Si": [1.54]}, "guest_off_its_site_Å": 0.21, "largest_move_of_a_host_atom_Å": 0.13, "the_cell's_moment_μB": 0, "highest_filled_orbital": {"eV": -0.04, "percent_on_the_guest": 0}, "lowest_empty_orbital": {"eV": 4.93, "percent_on_the_guest": 1}}, "-1": {"nearest_atoms_Å": {"Zr": [1.94, 2.06], "Si": [2.15], "O": [2.2, 2.23, 2.39]}, "guest_off_its_site_Å": 1.07, "largest_move_of_a_host_atom_Å": 0.33, "the_cell's_moment_μB": 0, "highest_filled_orbital": {"eV": 2.91, "percent_on_the_guest": 10}, "lowest_empty_orbital": {"eV": 4.86, "percent_on_the_guest": 0}}, "-2": {"is_settled": false, "nearest_atoms_Å": {"Zr": [1.87, 2.06], "Si": [1.94]}, "guest_off_its_site_Å": 1.04, "largest_move_of_a_host_atom_Å": 0.58, "the_cell's_moment_μB": 1, "moment_on_the_guest_μB": 0.0, "highest_filled_orbital": {"eV": 3.71, "percent_on_the_guest": 1}, "lowest_empty_orbital": {"eV": 4.91, "percent_on_the_guest": 1}}, "-3": {"is_settled": false, "nearest_atoms_Å": {"Si": [1.78], "Zr": [1.88, 2.16], "O": [2.16]}, "guest_off_its_site_Å": 1.06, "largest_move_of_a_host_atom_Å": 0.65, "the_cell's_moment_μB": 0, "highest_filled_orbital": {"eV": 4.34, "percent_on_the_guest": 1}, "lowest_empty_orbital": {"eV": 5.18, "percent_on_the_guest": 0}}}}, "HSE06": {"moments_and_shares": "Hirshfeld's and Voronoi's, in our DFT code", "nearest_atoms_of_the_replaced_atom_Å": {"Si": [1.62]}, "by_charge": {"+1": {"nearest_atoms_Å": {"Si": [1.53]}, "guest_off_its_site_Å": 0.22, "largest_move_of_a_host_atom_Å": 0.15, "the_cell's_moment_μB": 0, "highest_filled_orbital": {"eV": -0.03, "percent_on_the_guest": 0}, "lowest_empty_orbital": {"eV": 6.17, "percent_on_the_guest": 11}}, "-1": {"nearest_atoms_Å": {"Zr": [1.92, 2.06], "O": [2.19, 2.2, 2.37], "Si": [2.19]}, "guest_off_its_site_Å": 1.09, "largest_move_of_a_host_atom_Å": 0.33, "the_cell's_moment_μB": 0, "highest_filled_orbital": {"eV": 3.34, "percent_on_the_guest": 16}, "lowest_empty_orbital": {"eV": 6.04, "percent_on_the_guest": 8}}, "-2": {"is_settled": false, "nearest_atoms_Å": {"Zr": [1.87, 2.04], "Si": [1.98], "O": [2.12]}, "guest_off_its_site_Å": 1.05, "largest_move_of_a_host_atom_Å": 0.59, "the_cell's_moment_μB": 1, "moment_on_the_guest_μB": 0.03, "highest_filled_orbital": {"eV": 4.3, "percent_on_the_guest": 11}, "lowest_empty_orbital": {"eV": 6.11, "percent_on_the_guest": 8}}, "-3": {"is_settled": false, "nearest_atoms_Å": {"Si": [1.79], "Zr": [1.88, 2.16], "O": [2.15]}, "guest_off_its_site_Å": 1.07, "largest_move_of_a_host_atom_Å": 0.69, "the_cell's_moment_μB": 0, "highest_filled_orbital": {"eV": 4.81, "percent_on_the_guest": 10}, "lowest_empty_orbital": {"eV": 6.38, "percent_on_the_guest": 0}}}}, "DD-RSH-CAM": {"moments_and_shares": "Hirshfeld's and Voronoi's, in our DFT code", "nearest_atoms_of_the_replaced_atom_Å": {"Si": [1.62]}, "by_charge": {"+1": {"is_settled": false, "nearest_atoms_Å": {"Si": [1.53]}, "guest_off_its_site_Å": 0.25, "largest_move_of_a_host_atom_Å": 0.17, "the_cell's_moment_μB": 0, "highest_filled_orbital": {"eV": -0.04, "percent_on_the_guest": 0}, "lowest_empty_orbital": {"eV": 7.64, "percent_on_the_guest": 12}}, "0": {"is_settled": false, "nearest_atoms_Å": {"Si": [1.47]}, "guest_off_its_site_Å": 0.5, "largest_move_of_a_host_atom_Å": 0.13, "the_cell's_moment_μB": 1, "moment_on_the_guest_μB": 0.03, "highest_filled_orbital": {"eV": 5.5, "percent_on_the_guest": 12}, "lowest_empty_orbital": {"eV": 7.85, "percent_on_the_guest": 4}}, "-2": {"is_settled": false, "nearest_atoms_Å": {"Zr": [1.85, 2.01], "Si": [2.03], "O": [2.11]}, "guest_off_its_site_Å": 1.07, "largest_move_of_a_host_atom_Å": 0.6, "the_cell's_moment_μB": 1, "moment_on_the_guest_μB": 0.03, "highest_filled_orbital": {"eV": 4.84, "percent_on_the_guest": 12}, "lowest_empty_orbital": {"eV": 7.68, "percent_on_the_guest": 8}}, "-3": {"is_settled": false, "nearest_atoms_Å": {"Si": [1.81], "Zr": [1.86, 2.16], "O": [2.15]}, "guest_off_its_site_Å": 1.07, "largest_move_of_a_host_atom_Å": 0.72, "the_cell's_moment_μB": 0, "highest_filled_orbital": {"eV": 5.39, "percent_on_the_guest": 11}, "lowest_empty_orbital": {"eV": 7.89, "percent_on_the_guest": 0}}}}}, "structure": {"host": {"relaxed_in": "r²SCAN", "relaxed_by": "our DFT code", "origin_choice": 2, "cell": {"a": 6.623, "c": 5.988}, "sites": [["Zr", "4a", 0, 0.75, 0.125], ["Si", "4b", 0, 0.25, 0.375], ["O", "16h", 0, 0.066, 0.1958]], "starting_structure": "a measured one from the Crystallography Open Database"}, "defect_in_r²SCAN": {"supercell_vectors_Å": [[6.623, -6.623, 5.988], [6.623, 6.623, 5.988], [-6.623, -6.623, 5.988]], "the_16_nearest_atoms_from_the_guest_by_charge_Å": {"+1": [["Si", -0.02, 1.25, 0.89], ["Zr", -0.02, -2.22, -0.62], ["O", -0.02, 2.37, -0.26], ["Zr", -0.02, 1.29, -2.23], ["O", 1.21, 1.23, 1.93], ["O", -1.25, 1.21, 1.92], ["O", -0.02, -0.85, -2.45], ["O", 1.19, -2.07, 1.26], ["O", -1.22, -2.06, 1.26], ["O", 2.03, 1.18, -1.68], ["O", -2.07, 1.18, -1.68], ["O", 2.06, -2.08, -1.06], ["O", -2.09, -2.08, -1.06], ["Si", -0.02, -2.08, 2.36], ["O", 3.28, 0.0, 0.44], ["O", -3.33, 0.0, 0.44]], "-1": [["Zr", -0.89, -1.71, 0.2], ["Zr", -0.84, 1.31, -1.36], ["Si", -1.04, 1.03, 1.58], ["O", 1.28, 1.47, -1.02], ["O", -1.03, -0.74, -1.83], ["O", 1.21, -2.04, -0.29], ["O", -0.91, 2.36, 0.53], ["O", 2.4, 0.11, 1.15], ["Si", 2.44, 1.35, 0.11], ["O", 0.3, -1.88, 2.06], ["O", 0.26, 1.21, 2.66], ["Si", 2.41, -1.98, -1.37], ["O", -2.99, 1.31, -0.96], ["O", 2.41, -0.75, -2.43], ["Zr", 2.41, -1.98, 1.61], ["O", 0.32, 1.32, -3.31]], "-2, not settled": [["Zr", -0.94, -1.61, 0.15], ["Si", -1.03, 0.8, 1.43], ["Zr", -0.91, 1.1, -1.48], ["O", 1.24, 1.29, -1.17], ["O", -0.97, -0.96, -1.98], ["O", -0.96, 2.18, 0.42], ["O", 1.16, -2.14, -0.4], ["O", 2.36, -0.07, 1.03], ["Si", 2.39, 1.17, -0.03], ["O", 0.24, 1.06, 2.56], ["O", 0.3, -2.15, 1.99], ["O", -3.07, 1.16, -1.12], ["Si", 2.35, -2.15, -1.49], ["Zr", 2.35, -2.16, 1.48], ["O", 2.38, 2.37, 1.07], ["O", -2.2, 1.18, 2.62]], "-3, not settled": [["Si", -1.08, 0.71, 1.23], ["Zr", -1.02, -1.58, 0.0], ["O", 1.17, 1.23, -1.33], ["Zr", -1.02, 1.03, -1.61], ["O", -0.99, 2.17, 0.29], ["O", 2.31, -0.11, 0.88], ["O", 1.09, -2.17, -0.56], ["O", -1.01, -1.01, -2.14], ["Si", 2.31, 1.12, -0.18], ["O", 0.18, 1.06, 2.42], ["O", 0.27, -2.26, 1.85], ["O", 2.3, 2.33, 0.91], ["Zr", 2.27, -2.21, 1.32], ["O", -2.26, 1.12, 2.44], ["Si", 2.28, -2.2, -1.65], ["O", -3.18, 1.16, -1.3]]}}}, "notes": {"on all the methods": ["Charges from +1 to −3 were calculated, in a supercell of 96 atoms whose images lie 11.1 Å apart. There, at one mean-value k-point, away from Γ, VASP relaxed 68 defect structures with PBEsol, and then, with r²SCAN, the best at each charge that the defect held. A relaxation stops, often at its first step in the second functional, once it is predicted to gain under 4 meV more in the first or 8 meV in the second (16 after its first step), and that gain is counted. One that runs out of steps may have up to 50 meV left. The size correction (after Kumagai and Oba) uses a static permittivity of 11.9 to 12.6 by axis. Of the structures in PBEsol, 44 began from random distortions, at charges of +1, 0, −1, −2 and −3. Where PBEsol left other forms near the best there, the lowest few were relaxed in r²SCAN too. Last, six in PBEsol began from the best structure of a nearby charge. That stage found no clearly lower state that is counted.", "Only the nearest neighbours are listed, so longer bonds may be left out.", "Every value leaves out spin–orbit coupling, which in r²SCAN hardly changes the host's gap.", "The host was relaxed with its symmetry kept. On a coarser k-mesh that both codes took, VASP's gap with the supercell's PAW files differs from our DFT code's in HSE06 by +0.007 eV (+0.1%), and in DD-RSH-CAM by +0.024 eV (+0.3%).", "DD-RSH-CAM's share of exact exchange comes from the electronic permittivity in r²SCAN, and wasn't made self-consistent. Fitted to the screening in the random-phase approximation on r²SCAN's bands, its inverse range is 1.47 Å⁻¹.", "The search can still miss a lower structure. In 91 settled defects of a random sample, twelve further random starting structures at each charge that they held lowered the least energy at some Fermi level by over 0.1 eV in 11, in r²SCAN's first supercell. The median of those falls was 0.4 eV (17% of the gap), and the largest 1.9 eV. Counting unstable charges too, 27 of 424 states fell by over 0.1 eV. This record's values include no such further random structures.", "To scale any error here, 0.1 eV is 1.6% of this crystal's gap in HSE06. The tests and other runs of ours that the methods' notes cite mostly used earlier builds of the programs."], "on r²SCAN": ["Aligned by the mean electrostatic potential, HSE06's valence-band top lies 0.82 eV below r²SCAN's, and its conduction-band bottom 0.40 eV above r²SCAN's, whose gap is 5.23 eV with the supercell's settings. Unless it is said below, a deep level stays put while those edges move, so its depth changes by that edge's shift.", "With r²SCAN, VASP also relaxed the states that are stable or nearly so in a larger supercell, of 252 atoms whose images lie 14.5 Å apart, and corrected them likewise. That changed their energies by +0.01 eV at +1, 0.00 eV at 0, +0.01 eV at −1, +0.10 eV at −2 and +0.16 eV at −3. The results include those changes, while the structures and the relaxation that follows a capture are the first cell's. Any other charge takes the change of the nearest one that was repeated. Counting from the valence-band top, the first cell alone gave (+1/−1) at 5.36 eV; (−1/−2) at 5.49 eV; (−2/−3) at 6.10 eV. Not all of that is settled.", "The level (+1/−1) takes more than one electron at once, but there the charge 0 lies 0.09 eV higher, so near that a negative U isn't shown.", "At a charge of −1 the defect can capture a hole from the valence-band top, which frees 5.27 eV. The atoms then move, by 5.1 amu^½ Å in mass-weighted distance, and give 1.97 eV to phonons, so the emission peaks at 3.30 eV. Of that relaxation, 0.33 eV is the correction for the cell's size, mostly for the ions' polarisation beyond it. The motion and its forces are only those within the cell. By the forces that set off that motion, the phonons' mean energy is 63 meV, and so the Huang–Rhys factor is 31. That makes the band 0.83 eV wide at half its height in the cold, and 0.91 eV at 300 K. The two states' parabolas cross 1.4 eV up, which is the classical barrier to capture without light. Any error in HSE06's gap passes into these energies. This capture is at the level (0/−1), 5.27 eV above the valence-band top and 1.18 eV below the conduction-band bottom. That isn't among the levels above, since the state at a charge of 0 misses being stable by 0.09 eV where it comes nearest. Stiff modes rule the phonons' mean energy, so the Huang–Rhys factor is a lower bound. The hole is taken from its band's edge, though by this method it first traps itself in this crystal, by 0.32 eV, which would lower the zero-phonon line by as much. In our tests of an earlier version of this method in GaN, emission peaks were 0.15 to 0.9 eV too low, or 4 to 26% of its gap.", "A charge more negative than −1 would be unusual for this defect, and isn't counted. Its last electrons may be trapped on the host's atoms beside it. Whether a charge more negative than −1 is stable isn't known, since that turns on an energy that this method can't give.", "These numbers aren't settled, and are only for information. With the Fermi level at the valence-band top, the formation energy came out at 13.71 eV at a charge of −2 and 19.87 eV at −3. Counted from the valence-band top, the runs put the level (−1/−2) at 5.58 eV and the level (−2/−3) at 6.16 eV.", "H₂ and O₂ are taken as no richer than at 1000 K and 1 bar, and all else is at 0 K. With the Fermi level less than 2.58 eV above the valence-band top its energy is below zero, so it would form until it had pushed the Fermi level back.", "HSE06 often makes so wide a gap too narrow, by a few tenths of an eV or, in the widest, by over 2 eV, so levels may lie further from one edge or both than is given, and one just inside the true gap may be missed. The edges' error also passes into the formation energies of charged states, and of those with a shallow or localised carrier.", "The chemical potentials rest on energies at 0 K in r²SCAN, by our DFT code, of the elements, the host and any competing phases, each relaxed within its symmetry and searched for lower magnetic states in small cells. Those phases were picked from lists of known and predicted crystals by earlier calculations and learned potentials' estimates, so one may have been missed. Unmeasured cells that seem to be only the host with a little of the guest weren't counted.", "Between the charges −1 and −2 this H's Bader charge changes by only 0.04 e, so the carriers that make that difference probably lie mostly on the host's atoms.", "Between the charges −2 and −3 this H's Bader charge changes by only 0.05 e, so the carriers that make that difference probably lie mostly on the host's atoms."], "on HSE06": ["Our DFT code then relaxed the perfect cell and five of the defect's structures in HSE06, on the same lattice. The perfect cell's atoms moved by up to 0.01 Å, which gained 0.01 eV, and the defect's structures were given the same moves beforehand. The valence-band top and the gap of 6.46 eV are HSE06's by our DFT code for the crystal's own cell, whose atoms were relaxed likewise, but on a k-mesh and with its symmetry kept. That widened the gap by 0.01 eV.", "The study in r²SCAN has these doubts. A charge more negative than −1 would be unusual for this defect, and isn't counted. Its last electrons may be trapped on the host's atoms beside it. Whether a charge more negative than −1 is stable isn't known, since that turns on an energy that this method can't give. The hybrid started only from its structures, so a level beside a charge of −2 isn't settled here either.", "At each structure's end our DFT code searched for a lower electronic state, with the net spin free. The atoms were held in that search, so it can miss a state that is lower only once they have moved. For the states that count it found none more than 0.03 eV lower.", "With r²SCAN, VASP also relaxed the states that are stable or nearly so in a larger supercell, of 252 atoms whose images lie 14.5 Å apart, and corrected them likewise. That changed their energies by +0.01 eV at +1, 0.00 eV at 0, +0.01 eV at −1, +0.10 eV at −2 and +0.16 eV at −3. HSE06 wasn't run in that cell, and its energies at those charges are given the same changes. Any other charge takes the change of the nearest one that was repeated.", "As the Fermi level rises through the gap, the defect's charge seems to go from +1 to −1, then −2, then −3. (+1/−1) lies 5.42 eV above the valence-band top and 1.04 eV below the conduction-band bottom. It takes more than one electron at once, but there the charge 0 lies 0.09 eV higher, so near that a negative U isn't shown. (−1/−2) isn't settled, and came out 5.57 eV above the valence-band top and 0.89 eV below the conduction-band bottom. (−2/−3) isn't settled, and came out 6.16 eV above the valence-band top and 0.30 eV below the conduction-band bottom.", "Counting from the valence-band top, the study from r²SCAN's energies, in HSE06's gap of 6.45 eV on r²SCAN's structure, has (+1/−1) at 5.36 eV; (−1/−2) at 5.58 eV; (−2/−3) at 6.16 eV. Not all of that study's levels are settled.", "The defect's own relaxation in HSE06 gained 0.01 eV at +1, 0.02 eV at 0, 0.02 eV at −1, 0.02 eV at −2 and 0.02 eV at −3.", "The following capture's numbers are only for information, and aren't settled, since one of its two states isn't counted as stable. At a charge of −1 the defect can capture a hole from the valence-band top, which frees 5.33 eV. Of that relaxation, 0.34 eV is the correction for the cell's size, mostly for the ions' polarisation beyond it. The motion and its forces are only those within the cell. By the forces that set off that motion, the phonons' mean energy is 64 meV, and so the Huang–Rhys factor is 34. That makes the band 0.87 eV wide at half its height in the cold, and 0.95 eV at 300 K. The two states' parabolas cross 1.2 eV up, which is the classical barrier to capture without light. Any error in HSE06's gap passes into these energies. This capture is at the level (0/−1), 5.33 eV above the valence-band top and 1.13 eV below the conduction-band bottom. That isn't among the levels above, since the state at a charge of 0 misses being stable by 0.09 eV where it comes nearest.", "HSE06 often makes so wide a gap too narrow, by a few tenths of an eV or, in the widest, by over 2 eV, so levels may lie further from one edge or both than is given, and one just inside the true gap may be missed."], "on DD-RSH-CAM": ["Our DFT code then relaxed the perfect cell and five of the defect's structures in DD-RSH-CAM, on the same lattice. The perfect cell's atoms moved by up to 0.01 Å, which gained 0.12 eV, and the defect's structures were given the same moves beforehand. The valence-band top and the gap of 8.00 eV are DD-RSH-CAM's by our DFT code for the crystal's own cell, whose atoms were relaxed likewise, but on a k-mesh and with its symmetry kept. That narrowed the gap by 0.01 eV. DD-RSH-CAM's share of exact exchange falls from 100% at short range to 26% at long range, which is the inverse of the crystal's electronic permittivity, and is half way between at 0.3 Å. Where a band edge is made of d levels whose shell isn't full, DD-RSH-CAM's gap can be far too wide: by 1 to 3 eV in the monoxides from MnO to NiO (Liu et al., 2020, J. Phys.: Condens. Matter 32, 015502). In our tests it is 0.7 eV too wide in TiO₂, whose shell is empty, and in LiCoO₂, whose cobalt has no moment, it is 6.5 eV where HSE06 gives 4.2.", "The study in r²SCAN has these doubts. A charge more negative than −1 would be unusual for this defect, and isn't counted. Its last electrons may be trapped on the host's atoms beside it. Whether a charge more negative than −1 is stable isn't known, since that turns on an energy that this method can't give. The hybrid started only from its structures, so a level beside a charge of −2 isn't settled here either.", "At each structure's end our DFT code searched for a lower electronic state, with the net spin free. The atoms were held in that search, so it can miss a state that is lower only once they have moved. For the states that count it found none more than 0.03 eV lower.", "With r²SCAN, VASP also relaxed the states that are stable or nearly so in a larger supercell, of 252 atoms whose images lie 14.5 Å apart, and corrected them likewise. That changed their energies by +0.01 eV at +1, 0.00 eV at 0, +0.01 eV at −1, +0.10 eV at −2 and +0.16 eV at −3. DD-RSH-CAM wasn't run in that cell, and its energies at those charges are given the same changes. Any other charge takes the change of the nearest one that was repeated.", "As the Fermi level rises through the gap, the defect's charge seems to go from +1 to 0, then −2, then −3. (+1/0) lies 6.46 eV above the valence-band top and 1.54 eV below the conduction-band bottom. (0/−2) isn't settled, and came out 6.60 eV above the valence-band top and 1.39 eV below the conduction-band bottom. It takes more than one electron at once, but there the charge −1 lies 0.00 eV higher, so near that a negative U isn't shown. (−2/−3) isn't settled, and came out 7.18 eV above the valence-band top and 0.81 eV below the conduction-band bottom.", "Counting from the valence-band top, the study from r²SCAN's energies, in HSE06's gap of 6.4 eV, has (+1/−1) at 5.36 eV; (−1/−2) at 5.58 eV; (−2/−3) at 6.16 eV. That puts (+1/−1) 1.09 eV, (−1/−2) 0.87 eV and (−2/−3) 0.29 eV below HSE06's conduction-band bottom. Not all of that study's levels are settled.", "At a charge of +1, it has 1 Si at 1.53 Å, where O had 1 Si at 1.62 Å and 2 Zr at 2.15 to 2.27 Å (of which 2 Zr are now 2.38 to 2.60 Å away), and lies 0.3 Å off the site. At a charge of 0, with one unpaired electron and 64% of the atoms' spin on one Zr, it has 1 Si at 1.47 Å, where O had 1 Si at 1.62 Å and 2 Zr at 2.15 to 2.27 Å (of which 2 Zr are now 2.40 to 2.84 Å away), and lies 0.5 Å off the site. At a charge of −2, with one unpaired electron and 70% of the atoms' spin on two Zr, it has 2 Zr at 1.85 to 2.01 Å, 1 Si at 2.03 Å and 1 O at 2.11 Å, where O had 1 Si at 1.62 Å and 2 Zr at 2.15 to 2.27 Å, and lies 1.1 Å off the site. At a charge of −3, it has 1 Si at 1.81 Å, 2 Zr at 1.86 to 2.16 Å and 1 O at 2.15 Å, where O had 1 Si at 1.62 Å and 2 Zr at 2.15 to 2.27 Å, and lies 1.1 Å off the site, and one Zr atom has moved 0.7 Å towards the defect's site.", "The defect's own relaxation in DD-RSH-CAM gained 0.03 eV at +1, 0.08 eV at 0, 0.04 eV at −1, 0.07 eV at −2 and 0.07 eV at −3.", "At a charge of 0 the defect can capture a hole from the valence-band top, which frees 6.46 eV. The atoms then move, by 1.6 amu^½ Å in mass-weighted distance, and give 0.96 eV to phonons, so the emission peaks at 5.50 eV. Of that relaxation, 0.35 eV is the correction for the cell's size, mostly for the ions' polarisation beyond it. The motion and its forces are only those within the cell. By the forces that set off that motion, the phonons' mean energy is 98 meV, and so the Huang–Rhys factor is 9.8. That makes the band 0.72 eV wide at half its height in the cold, and 0.74 eV at 300 K. The two states' parabolas cross 7.9 eV up, which is the classical barrier to capture without light. Any error in DD-RSH-CAM's gap passes into these energies. Stiff modes rule the phonons' mean energy, so the Huang–Rhys factor is a lower bound. This hybrid's light, as it's calculated here, wasn't checked against measurement."]}, "run_times": ["HSE06 single point, with a search for lower states, in our DFT code, 2 runs (96 atoms): 880 to 1,086 s each on 8 vCPUs (Intel Xeon).", "HSE06 relaxation, with a search for lower states, in our DFT code, 6 runs (96 atoms): 360 to 1,886 s each on 8 vCPUs (Intel Xeon).", "HSE06 band edges of the host in our DFT code (12 atoms): 14 s on 16 vCPUs (AMD EPYC).", "HSE06 relaxation of the host's own cell in our DFT code (12 atoms): 37 s on 8 vCPUs (Intel Xeon).", "HSE06 band edges of the host in our DFT code (12 atoms): 145 s on 8 vCPUs (Intel Xeon).", "DD-RSH-CAM single point, with a search for lower states, in our DFT code, 2 runs (96 atoms): 782 to 1,802 s each on 8 vCPUs (Intel Xeon).", "DD-RSH-CAM relaxation, with a search for lower states, in our DFT code, 6 runs (96 atoms): 1,461 to 4,744 s each on 8 vCPUs (Intel Xeon).", "DD-RSH-CAM band edges of the host in our DFT code (12 atoms): 18 s on 16 vCPUs (AMD EPYC).", "DD-RSH-CAM relaxation of the host's own cell in our DFT code (12 atoms): 68 s on 8 vCPUs (AMD EPYC).", "DD-RSH-CAM band edges of the host in our DFT code (12 atoms): 216 s on 8 vCPUs (Intel Xeon).", "HSE06 single point of a reference in our DFT code, 2 runs (2 atoms): 5 to 10 s each on 8 vCPUs (AMD EPYC).", "r²SCAN single point, with a search for lower states, in our DFT code, 5 runs (96 atoms): 83 to 315 s each on 8 vCPUs (Intel Xeon).", "r²SCAN single point of a reference in our DFT code, 2 runs (2 atoms): 4 to 9 s each on 8 vCPUs (AMD EPYC).", "G₀W₀ of the host in our DFT code (12 atoms): 8 s on 16 vCPUs (AMD EPYC).", "G₀W₀ of a doped supercell in our DFT code, 3 runs (96 atoms): 97 to 191 s each on 16 vCPUs (AMD EPYC, Intel Xeon)."]}